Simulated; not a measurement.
{"formula": "Hf4PdCuP2", "space_group": "Pm", "property": "plasma frequency and Fermi velocity", "method": {"name": "r²SCAN", "program": "The DFT code and BoltzTraP2 26.3.1", "known_error": "In our tests on 28 metals, its plasma frequencies missed the measured ones by 13% in the median and were mostly too high, most of all in the magnets Fe and FeSn, at 1.7 and 2.6 times the measured."}, "notes": ["BoltzTraP2 interpolated the bands from 418 irreducible k-points. The sums over the Fermi surface are at 300 K, without spin–orbit coupling. The plasma frequency is Drude's, unscreened. All electrons are taken to have one mean free path λ, which isn't calculated. Correlations that make electrons heavier are left out."], "values": {"plasma_frequency_eV": 3.16, "rms_fermi_velocity_1e5_m_per_s": 3.61, "resistivity_times_mean_free_path_1e-16_ohm_m2": 19.0, "lowest_plasma_frequency_eV": 2.01, "highest_plasma_frequency_eV": 4.46, "resistivity_times_mean_free_path_along_best_axis_1e-16_ohm_m2": 10.0, "resistivity_times_mean_free_path_along_worst_axis_1e-16_ohm_m2": 42.5}, "structure": {"cell": {"a": 5.281, "b": 3.624, "c": 7.588, "beta": 110.19}, "sites": [["Hf", "1a", 0, 0, 0], ["Hf", "1a", 0.4912, 0, 0.4981], ["Hf", "1b", 0.0565, 0.5, 0.6589], ["Hf", "1b", 0.5508, 0.5, 0.138], ["Pd", "1a", 0.9131, 0, 0.3658], ["Cu", "1b", 0.6328, 0.5, 0.7838], ["P", "1a", 0.4142, 0, 0.8631], ["P", "1b", 0.1568, 0.5, 0.2733]], "relaxed_in": "r²SCAN", "starting_structure": "a calculated one from the Open Quantum Materials Database"}, "ground_state": {"method": "r²SCAN", "program": "dft", "energy_above_hull_meV_per_atom": 79, "magnetic_order": "none"}, "notes_on_the_results": {"notes": ["The plasma frequency is 4.46 eV along b, 2.46 along a and 2.01 normal to the ab plane, with a root mean square of 3.16. On their own k-mesh, these sums have 0.50 states per eV and atom at the Fermi level.", "The resistivity times λ is 10.0 × 10⁻¹⁶ Ω m² along b, 28.5 at 3° from a and 42.5 at 3° from the normal to the ab plane, with a harmonic mean of 19.0."]}, "run_times": {"this_property": ["r²SCAN single point with band energies, 3 runs (8 atoms, 320 k-points): from 17 s (bands at 162 k-points) to 64 s (bands at 320 k-points) on 16 vCPUs (Intel Xeon), summing to 2.3 min.", "BoltzTraP2, band interpolation and Boltzmann transport, 2 runs (8 atoms, 5 bands): 2 s (162 irreducible k-points) and 3 s (418 irreducible k-points) on 4 vCPUs (AMD EPYC).", "Together these used 38 vCPU-minutes."]}}